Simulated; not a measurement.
{"formula": "TlPbTmCl6", "space_group": "P-31c", "property": "effective masses", "method": {"name": "r²SCAN+rVV10 without spin–orbit coupling or phonons, as the bare bands' conductivity masses, averaged over each edge's carriers at 300 K", "program": "Our DFT code and BoltzTraP2 26.3.1", "known_error": "Without spin–orbit coupling, masses in compounds of Tl, Pb, Bi, Po or At can be far off, and in our tests on two lead chalcogenides were about four times the measured ones or more."}, "notes": ["A carrier's mass is the harmonic mean over directions.", "The distance to the next band is the least at one k-point, among the states within 0.1 eV of the edge.", "Spin–orbit coupling on its heavy atoms can change the masses markedly.", "Real 4f levels, which are left out, can lie within the gap, and then take the place of a band edge.", "The remaining notes are on the crystal's structure and ground state.", "Tm is calculated as trivalent, with its 4f electrons held in the core, so their moment and levels are left out. Its PAW file is pslibrary's, regenerated with an added f projector that was set by agreement with VASP.", "Tm's empty 4f level may really lie below the conduction band, and narrow the gap.", "The gap in r²SCAN+rVV10 is usually too narrow, unless a real 4f level lies inside it.", "With spin–orbit coupling a gap in r²SCAN+rVV10 is usually too narrow, so it needn't be nearer the real one than the gap without.", "The ground state's values with spin–orbit coupling are our DFT code's without it, plus the changes that VASP finds in r²SCAN, since our DFT code can't add it with our PAW files that hold 4f electrons in the core."], "caution": "The crystal's structure or ground state is in some doubt; see the notes after the results.", "structure": {"cell": {"a": 7.241, "c": 12.646}, "sites": [["Tl", "2b", 0, 0, 0], ["Pb", "2c", "1/3", "2/3", 0.25], ["Tm", "2d", "2/3", "1/3", 0.25], ["Cl", "12i", 0.0299, 0.3854, 0.6313]], "relaxed_in": "r²SCAN+rVV10", "starting_structure": "a calculated one from the Alexandria database"}, "values": {"electron_mass_mₑ": 1.5, "electron_masses_by_direction_mₑ": {"in the ab plane": 1.2, "along c": 3.0}, "electron_density_of_states_mass_mₑ": 1.4, "effective_density_of_conduction_states_at_300_K_per_cm3": 4.2e+19, "conduction_bottom_at": "Γ", "distance_to_the_next_conduction_band_eV": 0.0, "hole_mass_mₑ": 1.4, "hole_masses_by_direction_mₑ": {"in the ab plane": 1.1, "along c": 2.6}, "hole_density_of_states_mass_mₑ": 1.4, "effective_density_of_valence_states_at_300_K_per_cm3": 4.3e+19, "valence_top_at": "Γ", "distance_to_the_next_valence_band_eV": 0.0}, "ground_state": {"method": "r²SCAN+rVV10", "program": "our DFT code", "energy_above_hull_meV_per_atom": 30, "magnetic_order_without_4f_moments": "none"}, "notes_on_the_results": {"notes": ["The remaining notes are on the crystal's structure and ground state.", "The ground state's band edges weren't searched for again with spin–orbit coupling, so its gap with that may be too wide."]}, "run_times": {"this_property": ["Our DFT code, r²SCAN+rVV10 single point with band energies, 5 runs (18 atoms, 32 k-points): from 12 s (bands at 24 k-points) to 52 s (bands at 320 k-points) on 16 vCPUs, summing to 2.0 min.", "BoltzTraP2, band interpolation and Boltzmann transport (18 atoms, 8 bands, 102 irreducible k-points): 3 s on 4 vCPUs (AMD EPYC).", "Together these used 33 vCPU-minutes."]}}